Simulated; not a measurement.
{"formula": "RbBiZnSe3", "space_group": "P2_1/m", "property": "relaxed structure and formation energy", "method": {"name": "r²SCAN+rVV10", "program": "dft"}, "notes": ["A learned potential took the relaxation's first steps, and DFT finished it. No distortion of lower symmetry was looked for, except any that an order of spins or orbitals brings, so the crystal may be unstable against one.", "The values with spin–orbit coupling rest on a further run, with no atom moved. All the others leave it out. In our tests on four compounds of Pb, formation energies lay 0.12 eV per atom below measured enthalpies on average without the coupling, and 0.03 below with it.", "The hull is built from a list of measured and predicted phases of these elements, in the same method. Most of those were relaxed by a learned potential and then loosely by DFT, which in a few left the potential's cell as it was.", "Without spin–orbit coupling, which lowers free atoms of Tl, Pb, Bi and Po, the cohesive energy is too high.", "A label such as Se1 counts that element's sites, in the structure's order.", "The formation energy is relative to bcc Rb, rhombohedral Bi, hcp Zn and trigonal Se.", "Our list of phases has no other structure of this formula, so none was compared.", "Without spin–orbit coupling, the gap in r²SCAN+rVV10 of a compound of Pb, Bi or Po can be far wider than the real one, as it is in PbTe and Bi₂Te₃.", "With spin–orbit coupling a gap in r²SCAN+rVV10 is usually too narrow, so it needn't be nearer the real one than the gap without."], "values": {"formation_energy_eV_per_atom": -0.864, "energy_above_hull_meV_per_atom": 26, "cohesive_energy_eV_per_atom": 3.06, "band_gap_eV": 1.97, "gap_is_direct": false, "least_direct_gap_eV": 2.23, "density_g_per_cm3": 5.39, "volume_Å3_per_atom": 30.66, "magnetic_order": "none", "formation_energy_with_spin_orbit_eV_per_atom": -0.815, "band_gap_with_spin_orbit_eV": 1.33, "least_direct_gap_with_spin_orbit_eV": 1.53, "dimensions_of_bonding": 3, "is_polar": false, "nearest_neighbours_Å": {"Zn–Se": 2.44, "Bi–Se": 2.76, "Rb–Se": 3.45}, "neighbours": {"Rb": "7 Se at 3.45 to 3.53 Å", "Bi": "6 Se at 2.76 to 3.20 Å [BiSe₆ octahedron, uneven bonds, angles 84 to 94°]", "Zn": "4 Se (1 at 2.44 and 3 at 2.52 Å) and 2 Zn at 3.07 Å [ZnSe₄ tetrahedron, angles 105 to 112°]", "Se1": "1 Zn at 2.44 Å, 2 Bi at 2.93 Å and 3 Rb (1 at 3.48 and 2 at 3.53 Å)", "Se2": "3 Bi (1 at 2.76 and 2 at 2.97 Å) and 2 Rb at 3.45 Å", "Se3": "3 Zn at 2.52 Å, 1 Bi at 3.20 Å and 2 Rb at 3.52 Å"}, "shortest_distances_of_other_pairs_Å": {"Bi–Zn": 3.59, "Rb–Zn": 3.97}, "lowest_mixture_of_other_formulas": [{"formula": "Rb2Bi2ZnSe5", "space_group": "Pnma", "share_of_atoms": 0.833, "formation_energy_eV_per_atom": -0.903, "structure_is_from": "OQMD"}, {"formula": "ZnSe", "space_group": "F-43m", "share_of_atoms": 0.167, "formation_energy_eV_per_atom": -0.828, "structure_is_from": "the Materials Project"}], "energy_above_that_mixture_meV_per_atom": 26}, "structure": {"cell": {"a": 9.471, "b": 4.166, "c": 9.737, "beta": 106.75}, "sites": [["Rb", "2e", 0.1952, 0.25, 0.2388], ["Bi", "2e", 0.6648, 0.25, 0.1322], ["Zn", "2e", 0.0835, 0.25, 0.6088], ["Se", "2e", 0.118, 0.25, 0.8667], ["Se", "2e", 0.5474, 0.25, 0.8372], ["Se", "2e", 0.813, 0.25, 0.4721]], "relaxed_in": "r²SCAN+rVV10", "before_relaxation": {"source": "a calculated one from the Alexandria database", "space_group": "P2_1/m", "cell": {"a": 9.714, "b": 4.228, "c": 10.007, "beta": 107.26}, "sites": [["Rb", "2e", 0.1928, 0.25, 0.2337], ["Bi", "2e", 0.6618, 0.25, 0.1357], ["Zn", "2e", 0.0844, 0.25, 0.6059], ["Se", "2e", 0.1251, 0.25, 0.8616], ["Se", "2e", 0.5507, 0.25, 0.8448], ["Se", "2e", 0.8148, 0.25, 0.4743]]}}, "notes_on_the_results": {"notes": ["Through its 6 Se, Bi shares edges with 4 Bi and 2 Zn, and a corner with 1 Zn. Through its 4 Se, Zn shares edges with 2 Bi and 2 Zn, and corners with 1 Bi and 2 Zn (Zn–Se–Zn 111°). That count leaves out Rb.", "No moments survive from a start with parallel spins.", "The band gap is indirect, from a point near k = (0, 0.17, 0.44) to the zone-boundary point k = (0.5, 0, −0.5). The least direct gap lies at the zone-boundary point k = (0.5, 0, 0). Here k is in the reciprocal axes of the conventional cell."], "on_the_method": {"known_error": "On compounds with a large volume per atom in our tests, it missed measured formation enthalpies by 0.06 eV per atom and volumes by 1.7% on average. Its competing phases and elements may have used any of our builds. Put on one zero, their energies agreed within 0.13 meV per atom in nine of ten, but about one magnetic run in fifty ended in another state."}}, "run_times": {"relaxation_and_ground_state": ["The learned potential PET-MAD, first guess at the structure, which DFT may not use (12 atoms): 11 s on 4 vCPUs (Intel Xeon).", "r²SCAN+rVV10 single point, 2 runs (12 atoms): 8 s (18 k-points) and 14 s (24 k-points, spin-polarised) on 4 vCPUs (Intel Xeon).", "r²SCAN+rVV10 single point (12 atoms, 100 k-points): 11 s on 16 vCPUs (Intel Xeon).", "r²SCAN+rVV10 relaxation (12 atoms, 24 k-points, 8 steps): 12 s on 16 vCPUs (Intel Xeon).", "r²SCAN+rVV10 single point with band energies, 3 runs (12 atoms, 24 k-points): from 8 s (bands at 26 k-points) to 19 s (bands at 86 k-points) on 16 vCPUs (Intel Xeon), summing to 37 s.", "r²SCAN+rVV10+SOC single point with band energies, 2 runs (12 atoms, 18 k-points): 12 s (bands at 13 k-points) and 21 s (with a search for the band edges over many further k-points) on 16 vCPUs (Intel Xeon).", "Together these used 27 vCPU-minutes."]}}